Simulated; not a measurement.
{"formula": "VOF3", "space_group": "P2_1/c", "property": "band gap's change with temperature", "method": {"name": "the non-adiabatic theory of Allen, Heine and Cardona, with r²SCAN's electrons and harmonic phonons from displaced atoms in a supercell", "program": "VASP 6.6.1, with our DFT code for the Born charges and the electronic permittivity; UPET 0.3.1 for the learned potentials; phonopy 4.13.0 to test the phonons; and our own scripts for the force constants, the longest polar waves and Fröhlich's estimate", "known_error": "In our tests on tetrahedral group IV, III–V and II–VI semiconductors, 12 slopes near 300 K were typically 12% off measurement, mostly too gentle, and 15 zero-point shifts 40% off (most against the values in Miglio et al., arXiv:2011.12765), mostly too large in size, but other crystals may err far more: in LiH the method missed nearly all of the gap's measured fall from 0 to 300 K."}, "notes": ["Each shift, and each change of the cell, is from the static crystal, whose atoms are at rest. A band edge's shift is positive upward in energy. The edges' wave vectors are the ground state's, and a real or warm crystal may order its valleys otherwise. Excitons, spin–orbit coupling and the phonons' anharmonicity are left out.", "Any expansion would have been doubtful here, as the learned potential that gives it has no dispersion, which layers, chains and molecules need.", "The phonons were calculated in one supercell, of 80 atoms and with one wave vector for its electrons, and interpolated to a mesh of 16×16×8, with a correction for longer polar waves.", "A broadening of the levels by 20 meV leaves the polar phonons' part of the slope unsure by about 20%, and usually too steep.", "The vibrations are calculated without rVV10, in the cell that was relaxed with it.", "In our tests on layered HfS₂ and MoSe₂, the gap's fall from 0 to 300 K at a fixed lattice was a fifth and a half of the measured one (PMC9502516 and PMC8978178), and the expansion made both misses larger.", "Fröhlich's binding, αħω, is what the field of the polar phonons alone would give a carrier at its band edge, and is only for comparison. Its mass is the square of the mean of √m over directions and over the edge's bands, a polar phonon's energy from the edge.", "A band edge's k is in the reciprocal vectors of the cell that is given.", "The remaining notes are on the crystal's structure and ground state.", "In our tests on thirteen oxides of pentavalent V, the gap in r²SCAN was from 13% narrower than the measured one to 30% wider, and more often wider."], "caution": "Some of these results are doubtful; see the notes after them.", "structure": {"cell": {"a": 5.483, "b": 4.991, "c": 9.255, "beta": 91.19}, "sites": [["V", "4e", 0.1746, 0.0836, 0.3758], ["O", "4e", 0.3029, 0.1664, 0.9406], ["F", "4e", 0.0478, 0.2066, 0.2102], ["F", "4e", 0.1537, 0.6365, 0.0458], ["F", "4e", 0.4105, 0.6105, 0.8146]], "relaxed_in": "r²SCAN+rVV10", "starting_structure": "a measured one from the Crystallography Open Database"}, "values": {"slope_at_300_K_meV_per_K": null, "zero_point_shift_meV": null, "shift_at_300_K_meV": null, "change_from_0_to_300_K_meV": null, "band_gap_at_300_K_in_r²SCAN+rVV10_eV": null, "by_vibrations_at_a_fixed_lattice": {"slope_at_300_K_meV_per_K": -1.33, "zero_point_shift_meV": -995, "shift_at_300_K_meV": -1274}, "valence_edge_at_a_fixed_lattice": {"at": "a point near k = (0.5, 0.39, 0)", "slope_at_300_K_meV_per_K": 0.74, "zero_point_shift_meV": 487, "shift_at_300_K_meV": 634}, "conduction_edge_at_a_fixed_lattice": {"at": "the zone-boundary point k = (0.5, 0, 0)", "slope_at_300_K_meV_per_K": -0.58, "zero_point_shift_meV": -508, "shift_at_300_K_meV": -639}, "frohlich_coupling": {"hole": 11, "electron": 14}, "frohlich_binding_meV": {"hole": 558, "electron": 700}, "frohlich_mass_m_e": {"hole": 14, "electron": 22}, "mean_electronic_permittivity": 2.6, "mean_static_permittivity": 4.8, "mean_polar_phonon_meV": 52, "mean_phonon_meV": 46, "rms_displacement_along_one_axis_pm": {"O": {"0 K": 7.2, "300 K": 14.9}, "F": {"0 K": 6.6, "300 K": 13.4}, "V": {"0 K": 4.5, "300 K": 10.9}}}, "ground_state": {"method": "r²SCAN+rVV10", "program": "our DFT code", "energy_above_hull_meV_per_atom": 0, "band_gap_eV": 3.79, "magnetic_order": "none"}, "notes_on_the_results": {"notes": ["Relaxed again for the vibrations, in the same cell, the atoms move by up to 0.02 Å.", "The crystal distorts, or has imaginary modes at rest or under a slight strain, in the learned potential PET-OMAD, which relaxes the structure in place of DFT.", "The thermal expansion is left out, since in the learned potential PET-MAD, which relaxes the structure in place of DFT, the crystal's phonons, averaged over its pulls and pushes, have an imaginary mode of 56i cm⁻¹.", "It may be unstable, or turn so under a slight strain, but a potential can also invent such a mode.", "Without the expansion there are no totals, and the values at a fixed lattice aren't those of a real crystal.", "Halving that mesh moves the shifts at 0 and 300 K by 4 and 5 meV, and the slope by 0.00 meV/K.", "Another valley lies close to the valence edge, and may shift differently.", "A hole couples so strongly that it may well trap itself, which this theory leaves out.", "An electron couples so strongly that it may well trap itself, which this theory leaves out.", "In VASP's runs for the vibrations, the gap between the wave vectors of the ground state's edges is 3.66 eV before any shift.", "The modes that slide and bend the layers are therefore rough, and so is the slope, which they feed."]}, "run_times": {"this_property": ["Our DFT code, r²SCAN single point (20 atoms, 36 k-points): 10 s on 4 vCPUs (AMD EPYC).", "Our DFT code, r²SCAN DFPT permittivity and Born charges with their ground state (20 atoms, 36 k-points, further k-points of its own for the field's response): 8 s on 16 vCPUs (AMD EPYC).", "The learned potential PET-OMAD, relaxation, and quasi-harmonic phonons in supercells (20-atom unit cell): 1.8 min on 16 vCPUs (AMD EPYC).", "The learned potential PET-MAD, relaxation, and quasi-harmonic phonons in supercells (20-atom unit cell): 3.1 min on 16 vCPUs (AMD EPYC).", "Our DFT code, r²SCAN+rVV10 single point with band energies, 3 runs (20 atoms, 36 k-points): from 7 s (bands at 20 k-points) to 9 s (bands at 1 k-point) on 4 vCPUs, summing to 24 s.", "Our DFT code, r²SCAN+rVV10 single point with band energies (20 atoms, 36 k-points, bands at 1 k-point): 5 s on 16 vCPUs (Intel Xeon)."]}}